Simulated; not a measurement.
{"formula": "MgZn6V12O24", "space_group": "P1", "property": "magnetic ground state among collinear orders", "method": {"name": "r²SCAN+U (U = 1 eV on V)", "program": "dft", "known_error": "On oxides and halides with a U in our tests, it told rightly whether a magnet has a net moment or is an antiferromagnet in 158 of 184, missed measured ordered moments by 0.3 μB on average, and gave an order to 10 of 11 that really have none. Its competing phases and elements may have used any of our builds. Put on one zero, their energies agreed within 0.13 meV per atom in nine of ten, but about one magnetic run in fifty ended in another state."}, "notes": ["The moments are spins alone, and a site's is that within a sphere whose radius is about 0.4 of its atom's shortest bond.", "A label such as V1 counts that element's sites, in the structure's order.", "In our tests on oxides, the gap in r²SCAN with a U missed measured ones by 0.5 eV on average, and was about as often too wide as too narrow."], "caution": "Some of these results are doubtful; see the notes after them.", "structure": {"cell": {"a": 5.944, "b": 5.963, "c": 14.793, "alpha": 84.43, "beta": 90.57, "gamma": 60.1}, "sites": [["Mg", "1a", -0.0003, 0.0128, 0.0009], ["Zn", "1a", 0.0565, 0.4068, 0.2902], ["Zn", "1a", 0.4566, 0.5932, 0.7015], ["Zn", "1a", 0.4902, 0.5283, 0.9289], ["Zn", "1a", 0.5056, 0.0157, 0], ["Zn", "1a", 0.736, 0.0387, 0.3779], ["Zn", "1a", 0.7838, 0.949, 0.6189], ["V", "1a", 0.0024, 0.5042, 0.0164], ["V", "1a", 0.0288, 0.9495, 0.1754], ["V", "1a", 0.1251, 0.2681, 0.6671], ["V", "1a", 0.2573, 0.4954, 0.4983], ["V", "1a", 0.2567, 0.9964, 0.4991], ["V", "1a", 0.4006, 0.7147, 0.3338], ["V", "1a", 0.4815, 0.0579, 0.8218], ["V", "1a", 0.5384, 0.4444, 0.1586], ["V", "1a", 0.5351, 0.9473, 0.1743], ["V", "1a", 0.7625, 0.4942, 0.4983], ["V", "1a", 0.97, 0.0611, 0.8201], ["V", "1a", 0.9746, 0.5602, 0.8317], ["O", "1a", 0.0735, 0.3628, 0.4245], ["O", "1a", 0.1031, 0.84, 0.4218], ["O", "1a", 0.1236, 0.7193, 0.9187], ["O", "1a", 0.1503, 0.2037, 0.9175], ["O", "1a", 0.2273, 0.0545, 0.2528], ["O", "1a", 0.2404, 0.5908, 0.246], ["O", "1a", 0.2813, 0.4116, 0.7528], ["O", "1a", 0.2873, 0.927, 0.7547], ["O", "1a", 0.3366, 0.8293, 0.0916], ["O", "1a", 0.3649, 0.2933, 0.0888], ["O", "1a", 0.4152, 0.1494, 0.5754], ["O", "1a", 0.4452, 0.6289, 0.5704], ["O", "1a", 0.5694, 0.385, 0.4176], ["O", "1a", 0.5572, 0.8499, 0.4186], ["O", "1a", 0.6896, 0.5972, 0.2419], ["O", "1a", 0.6761, 0.1736, 0.9094], ["O", "1a", 0.6714, 0.7138, 0.919], ["O", "1a", 0.7148, 0.0852, 0.2427], ["O", "1a", 0.8054, 0.9026, 0.7521], ["O", "1a", 0.8182, 0.4062, 0.7529], ["O", "1a", 0.8482, 0.2996, 0.0867], ["O", "1a", 0.8496, 0.8297, 0.0871], ["O", "1a", 0.9594, 0.1405, 0.5778], ["O", "1a", 0.9516, 0.6016, 0.5793]], "relaxed_in": "r²SCAN+U (U = 1 eV on V)", "starting_structure": "a calculated one from the Materials Project"}, "values": {"magnetic_order": "antiferromagnetic", "kind_of_order_is_decided_in_this_method": true, "net_moment_μB_per_formula_unit": 0.0, "site_moments_μB": {"V1": [1.99, -1.99], "V2": [1.48, -1.48], "V3": [1.73, -1.73], "V4": [1.5, -1.5], "V5": [1.5, -1.5], "V6": [1.51, -1.51], "V7": [1.78, -1.78], "V8": [1.51, -1.51], "V9": [1.49, -1.49], "V10": [1.49, -1.49], "V11": [1.59, -1.59], "V12": [1.67, -1.67]}, "list_of_orders": [{"order": "the ground state's order (spins opposed in none of the V2–V6 pairs at 2.91 Å, none of the V11–V12 pairs at 2.94 Å, all of the V8–V9 pairs at 2.95 Å, half of the V1–V2 pairs at 3.78 Å, all of the V1–V7 pairs at 4.11 Å and all of the V1–V11 pairs at 4.21 Å)", "energy_meV_per_magnetic_atom": -30}, {"order": "spins opposed in none of the V2–V6 pairs at 2.91 Å, all of the V11–V12 pairs at 2.94 Å, all of the V8–V9 pairs at 2.95 Å, all of the V1–V2 pairs at 3.78 Å, all of the V1–V7 pairs at 4.11 Å and all of the V1–V11 pairs at 4.21 Å", "energy_meV_per_magnetic_atom": -25}, {"order": "spins opposed in none of the V2–V6 pairs at 2.91 Å, all of the V11–V12 pairs at 2.94 Å, none of the V8–V9 pairs at 2.95 Å, all of the V1–V2 pairs at 3.78 Å, none of the V1–V7 pairs at 4.11 Å and all of the V1–V11 pairs at 4.21 Å", "energy_meV_per_magnetic_atom": -24}, {"order": "parallel spins", "energy_meV_per_magnetic_atom": 0}]}, "ground_state": {"method": "r²SCAN+U", "program": "dft", "energy_above_hull_meV_per_atom": 68}, "notes_on_the_results": {"notes": ["By their coarse meshes of k-points, the list's energies can be several meV off.", "Spins are parallel out to 2.85 Å, and opposed in all of the V11–V7 pairs at 2.91 Å and in none of the V2–V6 pairs at 2.92 Å. The pairs that O bridges at over 140° are V–O–V at 4.07 Å (142°), all opposed; and V–O–V at 4.12 Å (142°), all parallel.", "This is the lowest state found from 55 collinear starts. The list's distances and energies, per V, are from rougher runs with fewer k-points, on the structure relaxed from parallel spins. With the two compared states relaxed and with the full k-points, this state lies 36 meV per V below parallel spins. The list leaves out further states, from −23 up.", "The electrons with a U may settle in several states, and this is the lowest that a search found in this cell."]}}